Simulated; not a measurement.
{"formula": "SiTeS", "space_group": "P2_1/c", "property": "dielectric response", "method": {"name": "r²SCAN perturbation theory for the field, and r²SCAN+rVV10 finite displacements for the vibrations, at 0 K", "program": "dft", "known_error": "In our tests against measurements, in r²SCAN, electronic permittivities of main-group and closed-shell compounds were typically 4% too high (65 crystals), and static ones under 20 were 4% off (85, mostly measured at room temperature)."}, "notes": ["The indices and the reflectance, at normal incidence, hold well below the gap and above the vibrations, and the polarisability is by Clausius and Mossotti's relation. A single permittivity is a mean over directions, and the single index and the reflectance follow from the mean electronic permittivity. The principal indices are listed lowest first, and the birefringence is their spread.", "Tensors have x along a and y in the plane of a and b, and a Born tensor is that of the atom at its site's listed position, with a row for each direction of the field.", "The listed frequencies are harmonic, at Γ and transverse, with each degenerate set given once. Stability away from Γ wasn't calculated.", "The values leave out spin–orbit coupling.", "The remaining notes are on the crystal's structure and ground state.", "The gap in r²SCAN+rVV10 is typically 20 to 30% too narrow, by our tests."], "caution": "The crystal's structure or ground state is in some doubt; see the notes after the results.", "values": {"static_permittivity": 7.01, "electronic_permittivity": 5.71, "ionic_permittivity": 1.29, "refractive_index": 2.39, "principal_refractive_indices": [2.189, 2.39, 2.576], "birefringence": 0.387, "reflectance_below_the_gap": 0.168, "electronic_polarisability_Å3_per_formula_unit": 12.7, "static_permittivity_tensor": [[5.62, 0, -1.01], [0, 7.23, 0], [-1.01, 0, 8.16]], "electronic_permittivity_tensor": [[4.94, 0, -0.5], [0, 5.71, 0], [-0.5, 0, 6.49]], "born_charges_e": [{"site": "Si", "mean": 2.29, "tensor": [[1.41, 1.19, -0.23], [0.97, 2.65, 0.91], [-0.21, -0.41, 2.82]]}, {"site": "Te", "mean": -0.93, "tensor": [[-0.3, 0.38, 0.49], [0.29, -0.95, -0.37], [0.42, -0.26, -1.56]]}, {"site": "S", "mean": -1.36, "tensor": [[-1.12, 0.55, -0.26], [0.52, -1.7, 0.89], [-0.21, 0.37, -1.26]]}], "infrared_active_frequencies_cm-1": [51, 54, 81, 109, 111, 155, 165, 225, 227, 334, 387, 427, 486, 555, 568], "permittivity_that_each_adds": [0.04, 0.0, 0.0, 0.01, 0.01, 0.07, 0.0, 0.0, 0.01, 0.54, 0.02, 0.42, 0.14, 0.01, 0.02], "other_optical_frequencies_cm-1": [43, 49, 71, 87, 101, 119, 120, 137, 164, 165, 323, 341, 344, 387, 430, 432, 522, 532], "highest_polar_longitudinal_frequency_cm-1": 573}, "structure": {"cell": {"a": 7.453, "b": 7.688, "c": 6.668, "beta": 113.81}, "sites": [["Si", "4e", 0.1302, 0.1245, 0.1346], ["Te", "4e", 0.2853, 0.1142, 0.5475], ["S", "4e", 0.1845, 0.6217, 0.5176]], "relaxed_in": "r²SCAN+rVV10", "starting_structure": "a calculated one, made by putting other elements into a structure from the Materials Project or the Crystallography Open Database and relaxing it with the learned potential PET-OMat"}, "ground_state": {"method": "r²SCAN+rVV10", "program": "dft", "energy_above_hull_meV_per_atom": 27, "magnetic_order": "none"}, "notes_on_the_results": {"notes": ["Light that passes straight through the layers has indices of 2.390 and 2.568, which differ by 0.177.", "For a field straight across the layers the static permittivity is 5.29. Of the 1.29 that the ions add to the mean permittivity, 0.54 comes from the vibration at 334 cm⁻¹ (kinetic energy 86% Si and 12% Te), 0.42 from that at 427 cm⁻¹ (63% Si and 36% S) and 0.14 from that at 486 cm⁻¹ (66% Si and 32% S). The polar vibrations' mean frequency, weighted by what each adds and taken over inverse squares, is 333 cm⁻¹. That leaves out those under 155 cm⁻¹, which together add only 0.06.", "The lowest optical vibration's kinetic energy is 90% Te, and the highest one's 59% Si and 41% S.", "The structure's symmetry forbids piezoelectricity.", "The remaining notes are on the crystal's structure and ground state.", "The crystal's relaxation moved far from the starting structure."]}, "run_times": {"this_property": ["r²SCAN+rVV10 finite-difference Γ-point phonons with their ground state (12 atoms, 48 k-points): 6 s on one H100 GPU.", "r²SCAN DFPT permittivity and Born charges with their ground state (12 atoms, 48 k-points, 48-point k-mesh for the density and further k-points of its own for the field's response): 4 s on one H100 GPU.", "Together these used 10 s of an H100."]}}